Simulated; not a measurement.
{"formula": "Na3PdBr6", "space_group": "R-3", "property": "a calculation that gave no result", "of": {"calculation": "a calculation of field gradients", "settings": {"element": "Br", "spin_orbit": false}}, "method": {"name": "a calculation of field gradients, for the crystal as relaxed in r²SCAN+rVV10", "program": "dft"}, "notes": ["The remaining notes are on the crystal's structure and ground state.", "Without a U, r²SCAN+rVV10 can turn an insulating oxide or halide with moments into a metal.", "r²SCAN+rVV10 can give a metal moments that are too large, or that the real one lacks, and can choose the wrong order."], "caution": "The crystal's structure or ground state is in some doubt; see the notes after the results.", "structure": {"cell": {"a": 11.57, "c": 14.348}, "sites": [["Na", "18f", 0.059, 0.4694, 0.3737], ["Pd", "3a", 0, 0, 0], ["Pd", "3b", 0, 0, 0.5], ["Br", "18f", -0.0051, 0.1825, 0.8972], ["Br", "18f", 0.059, 0.1991, 0.3955]], "relaxed_in": "r²SCAN+rVV10", "starting_structure": "a calculated one from the Alexandria database"}, "ground_state": {"method": "r²SCAN+rVV10", "program": "dft", "energy_above_hull_meV_per_atom": 67, "magnetic_order": "ferromagnetic"}, "notes_on_the_results": {"notes": ["The electrons settled in another state when they were calculated again.", "The remaining notes are on the crystal's structure and ground state.", "The Pd ions lie on a symmetry axis and, by a rough count from the net moment, may have their d level partly filled. Uniform strains that split it led to no clearly lower state, but no run started from a Jahn–Teller distortion that alternates from ion to ion. So r²SCAN+rVV10 could have missed a gap that needs such a distortion, or an order of the orbitals or charges."]}, "run_times": {"this_calculation": ["r²SCAN+rVV10 single point with electric field gradients, 5 runs (20 atoms, spin-polarised): from 72 s to 3.5 min (both of those: 432 k-points) on 16 vCPUs, summing to 9.3 min."]}}